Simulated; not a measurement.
{"molecule": "CCl2", "what": "The cross section and rate for the ionisation of dichloromethylene by electrons, with its polarisability, in the gas", "formula": "CCl2", "about": "Each species is calculated as one molecule in vacuum, in its lowest form found. Molecules are chosen to fill series, and some have never been made.", "series": ["The ions of MCl2, in the gas", "The ions of CClX, in the gas", "The ions of CX2, in the gas", "The ions of CHₙCl2, in the gas", "The ions of CH₂₋ₙClₙ, in the gas", "The ions of CFₙCl2, in the gas", "The ions of CF₂₋ₙClₙ, in the gas", "The ions of CClₙ, in the gas", "The ions of CCl2Brₙ, in the gas", "The ions of CCl₂₋ₙBrₙ, in the gas", "The ions of CCl2Iₙ, in the gas", "The ions of CCl₂₋ₙIₙ, in the gas"], "method": {"structure": "The lowest form found of the neutral, a singlet, from starts that the learned potential OrbMol-v2 proposed. It was relaxed in ωB97X-D3(BJ), in PySCF.", "cross_section": "The binary-encounter-Bethe (BEB) model of Kim and Rudd (Phys. Rev. A 50, 3954), a formula with no fitted constant, on the binding and kinetic energies of Hartree–Fock orbitals from PySCF 2.15.1. Those are in def2-TZVP. The level with the largest share (96%) of the orbital that ωB97X-D3(BJ)'s ion lacks is moved to ωB97M-V's vertical ionisation energy, as is any that lies above that, and the others keep Hartree–Fock's energies, which are often too deep. The rates depend strongly on those levels, so they're rougher than the peak. It's the total over all the ions that a collision gives, but leaves out excitation followed by autoionisation. Orbitals of like energies are listed together. Atoms beyond Ne have that basis uncontracted, and SBKJC core potentials, after Huo and Kim (Chem. Phys. Lett. 319, 576). Ionisation from those cores is left out.", "on_G₀W₀'s_levels": "The same sum, on ωB97X-D3(BJ)'s orbitals in that basis, with their binding energies from PySCF's G₀W₀ (density-fitted, by analytic continuation), and with no level moved. Each estimates a band of the photoelectron spectrum, without spin–orbit coupling, though beyond about 20 eV a real band often breaks up into satellites. Levels that DFT puts deeper than 40 eV only keep DFT's energies, and are marked so. A level's make-up is Löwdin's, in the free atoms' orbitals.", "dipole_and_polarisability": "ωB97M-V without its VV10 term, in PySCF, with all electrons in x2c-TZVPPall and diffuse functions. The polarisability is the electronic part alone, from the dipole in small static fields."}, "checks_against_measurements": ["On 13 measured peak cross sections of main-group molecules (etchants, CO2 and halides of Si, Ga, Ge and Sn), BEB on Hartree–Fock's levels is off by a mean of 1.54 Å² (20.6%), and it misses the limits that were set beforehand (20% in values, 50% in their differences, and 85% of those with the right sign). Its mean signed error is -9.8%, and its largest is 3.71 Å². Its differences between related molecules are 38% off, and 10 of the 11 that are clearly not zero have the right sign. On those 13, BEB on G₀W₀'s levels is off by 22.7%, and misses the limits too. On 7 more (alcohols, oxides of nitrogen and C2H2), which are too few to judge, the two are off by 12.5% and 20.6%, or 16.1% and 19.5% with a rough value for SiMe4.", "The rates, and the cross sections away from the peak, aren't checked.", "On 240 measured photoelectron bands up to 20 eV, of 50 small closed-shell molecules with no metal (matched in order), G₀W₀ is off by a mean of 0.24 eV (1.6%) and at most 1.0 eV, which passes the limit of 3% that was set beforehand. On 58 measured first bands of closed shells, many with heavy atoms, G₀W₀ is off by a mean of 0.15 eV (1.3%) and at most 0.5 eV, which passes the limit of 3% that was set beforehand. Radicals' aren't checked.", "On 16 measured polarisabilities (of hydrides, halides, three metallocenes and OsO4), ωB97M-V is off by a mean of 0.31 Å³ (3.6%), which passes the limit of 6% that was set beforehand, as do its trends. Its mean signed error is -2.2%, and its largest is 0.93 Å³. Its differences between related molecules are 11% off, and 23 of the 23 that are clearly not zero have the right sign."], "vertical_ionisation_energy_eV": {"ωB97M-V": 10.02, "PBE0-D3(BJ)": 9.86, "r²SCAN-D4": 9.74, "B2GP-PLYP-D3(BJ)": 9.9, "CCSD(T)": 10.03}, "Hartree–Fock_orbitals_[binding_eV,kinetic_eV,electrons]": [[10.9, 34.1, 2, "moved to the ionisation energy"], [12.8, 26.6, 2], [13.2, 24.4, 2], [15.2, 21.8, 2], [15.9, 23.9, 2], [16.9, 28.1, 2], [22.0, 32.5, 2], [30.8, 16.6, 2], [33.5, 19.5, 2], [310.4, 436.7, 2]], "BEB_cross_section_Å²": {"12 eV": 0.255, "15 eV": 0.94, "20 eV": 2.7, "30 eV": 5.26, "50 eV": 7.38, "70 eV": 7.82, "100 eV": 7.57, "200 eV": 5.93, "500 eV": 3.43, "1000 eV": 2.07}, "its_peak": {"eV": 73, "Å²": 7.82}, "BEB_rate_coefficient_for_Maxwellian_electrons_m³_per_s": {"kT = 2 eV": {"value": 1.6e-16, "with_the_methods'_highest_and_lowest_ionisation_energies": [1.6e-16, 1.8e-16]}, "kT = 3 eV": {"value": 1.4e-15, "with_the_methods'_highest_and_lowest_ionisation_energies": [1.4e-15, 1.5e-15]}, "kT = 5 eV": {"value": 9.5e-15, "with_the_methods'_highest_and_lowest_ionisation_energies": [9.5e-15, 1e-14]}, "kT = 10 eV": {"value": 5.2e-14, "with_the_methods'_highest_and_lowest_ionisation_energies": [5.2e-14, 5.4e-14]}}, "on_G₀W₀'s_levels": {"G₀W₀_levels_[binding_eV,kinetic_eV,electrons,make-up]": [[10.1, 35.4, 2, "39% Cl 3p, 36% C 2p"], [12.2, 26.7, 2, "100% Cl 3p"], [12.7, 24.7, 2, "100% Cl 3p"], [14.6, 23.1, 4, "74% Cl 3p, 22% C 2p"], [16.1, 28.5, 2, "68% Cl 3p, 21% C 2p"], [19.9, 32.7, 2, "42% Cl 3p, 30% Cl 3s"], [26.2, 16.8, 2, "81% Cl 3s"], [28.7, 19.9, 2, "61% Cl 3s, 24% C 2s"], [283.8, 435.9, 2, "100% C 1s", "DFT's"]], "BEB_cross_section_Å²": {"12 eV": 0.228, "15 eV": 1.08, "20 eV": 3.06, "30 eV": 5.85, "50 eV": 8.12, "70 eV": 8.53, "100 eV": 8.22, "200 eV": 6.38, "500 eV": 3.67, "1000 eV": 2.21}, "its_peak": {"eV": 71, "Å²": 8.53}, "BEB_rate_coefficient_for_Maxwellian_electrons_m³_per_s": {"kT = 2 eV": 1.7e-16, "kT = 3 eV": 1.5e-15, "kT = 5 eV": 1.1e-14, "kT = 10 eV": 5.8e-14}, "agreement": "Its first level, at 10.14 eV, is 1% above ωB97M-V's vertical ionisation energy. Its peak is 9% above that on Hartree–Fock's levels, and its rate at kT = 3 eV is 11% above theirs."}, "in_ωB97M-V": {"dipole_moment_D": 1.15, "mean_polarisability_Å³": 6.5}, "atoms_in_ωB97X-D3(BJ)_Å": "C 0.000 0.000 0.000; Cl -0.147 -1.686 0.204; Cl 1.396 0.545 0.814", "run_times": ["ωB97X-D3(BJ) relaxations of a neutral species, with its vibrations, and its single points in four functionals and with spin–orbit coupling, and its ions at that structure, its Hartree–Fock orbitals and its dipole in small fields, in PySCF (3 atoms): 82 s on 4 vCPUs (AMD EPYC).", "ωB97X-D3(BJ) single points of a neutral and its cation, with the neutral's Hartree–Fock orbitals and G0W0 levels, in PySCF (3 atoms): 19 s on 4 vCPUs (AMD EPYC)."]}